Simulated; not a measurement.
{"fragment": "SiHF2", "formula": "SiHF2", "face": "CoSi₂(110)", "about": "Part of a network of reactions for the thermal atomic layer deposition of CoSi2 on itself. The slab was cut from the crystal at rev-vdW-DF2's lattice (a = 5.349 Å), and is 7.6 Å thick, with its lowest 60% of atoms held and Co and Si outermost. In rev-vdW-DF2 its surface energy is 16% above that of the lowest face that was tried, (111), at chemical potentials midway between those of the film's equilibria with its two neighbouring solids. In rev-vdW-DF2's tests of this slab with Cl, CO and an adatom, a finer k-mesh than the energies' moved an energy of adsorption by up to 0.03 eV (1.8%), a wider cell (where the site was the same) by 0.02 eV (1.3%), and more held layers by 0.03 eV (1.8%), where the percentages are of those energies' mean size.", "method": "Plane-wave PAW DFT. rev-vdW-DF2 made the structures and vibrations, from starts that learned potentials proposed, and r²SCAN+rVV10, optB88-vdW and RPBE are single points on those structures. optB88-vdW is close kin to rev-vdW-DF2, so their agreement shows little, and RPBE has no dispersion, so it binds large fragments too weakly. A star marks what is adsorbed. Each fragment is alone in its cell on a clean face, where a film that grows is crowded and rough. Energies are electronic, with no zero-point energy unless they say so. The slab is Co30Si60, with its lowest 54 atoms held, in a cell of 1.21 nm² by 25 Å, with a dipole correction. Its k-mesh is 2×2 shifted for structures and 3×3 shifted for energies, which are extrapolated from a Gaussian smearing of 0.2 eV. Each energy had a search for lower electronic states. rev-vdW-DF2's also tested for a magnet, and the other methods have spin only where it found one. Free molecules and solids were relaxed in rev-vdW-DF2 too, in cells and meshes of their own, and each method has one cutoff for them and the slab. Atoms count as bonded within 1.22 times the sum of their covalent radii plus 0.1 Å, and hollows of different stacking aren't told apart. Wavenumbers are with the slab held still, so by the reduced mass the stretch of a bond to one of its atoms is too low, by up to about half where that atom is much the lighter.", "search": "The learned potential PET-MAD relaxed 112 starts, which were made by docking it at random sites. It then tried 64 changes to the lowest. Another learned potential relaxed 144 more starts. DFT relaxed 4 of the proposed structures.", "known_errors": ["Against 9 binding energies of H, O and small molecules on Ru, Rh and Ir, derived from measurements, the mean absolute error was 0.33 eV (29% of the mean size) in rev-vdW-DF2, 0.49 (43%) in r²SCAN+rVV10, 0.33 (29%) in optB88-vdW and 0.29 (25%) in RPBE. In rev-vdW-DF2, all of them were too strong. RPBE's error is mostly that of NH₃ and two alkanes, which it binds too weakly or not at all. In rev-vdW-DF2, 7 differences between them of over 0.2 eV (0.61 on average) were 25% off, and 100% had the right sign. So rev-vdW-DF2 missed our pass mark (0.2 eV and 25%, with differences under 50% off and 85% right in sign). Trends between faces are barely tested. No measured case had a halogen, a precursor or a large ligand, or was on Mo or a compound.", "A random 75 early fragments were searched again, about three times as hard and from another seed. In rev-vdW-DF2 that found a state over 0.1 eV lower (3% of a mean formation energy) in 6 of them, by at most 0.8 eV. The larger ones among them had had about 50 to 65 starts on PET-MAD, where later ones have 112."], "first_starts_that_became_something_else_on_PET-MAD": {"SiF2* + H*": 2}, "formation_energy_eV": {"reaction": "2 HF(g) + SiH4(g) → SiHF2* + 2.5 H2(g)", "rev-vdW-DF2": -3.35, "r²SCAN+rVV10": -3.73, "optB88-vdW": -3.4, "RPBE": -2.63, "range": "1.10 eV, 34% of their mean size (0.38 eV without RPBE)", "signs": "agree"}, "in_rev-vdW-DF2": {"bonded": "Si to 1 Co and 1 Si; H to 1 Co", "bonds_to_the_slab_Å": {"Si2–Co(s)": [2.24], "Si2–Si(s)": [2.34], "H3–Co(s)": [1.59]}, "own_bonds_Å": {"F1–Si2": 1.6, "Si2–H3": 1.7, "Si2–F4": 1.6}, "bader_charge_e": -0.11, "bader_charges_e": {"F1": -0.86, "Si2": 2.04, "H3": -0.45, "F4": -0.85}, "work_function_eV": {"clean": 5.09, "with_it": 5.32}, "d_band_centre_of_the_bonded_atoms_when_clean_eV": -1.17, "largest_move_of_a_slab_atom_Å": 0.22, "wavenumbers_cm-1": "54 101 111 181 195 290 365 529 829 877 1068 1634", "poses_and_their_eV_above_it_on_the_structures_mesh": [["Si to 1 Co and 1 Si; H to 1 Co", 0.0], ["Si to 1 Co", 0.21]], "structure_Å": "F1 0.00 0.00 2.71; Si2 0.81 1.15 1.95; H3 2.41 0.60 1.75; F4 1.12 2.22 3.11; Co(s) 2.13 0.75 0.19; Si(s) 0.08 2.25 0.02"}, "run_times": ["a search for a fragment's poses with the learned potential PET-MAD (94 atoms): 834 s on 16 vCPUs (AMD EPYC).", "relaxations with a learned potential, and not DFT (94 atoms): 26 s on one shared H100.", "rev-vdW-DF2 relaxation of a slab, 5 runs (90 to 94 atoms): 25 to 161 s each on 16 vCPUs (AMD EPYC, Intel Xeon).", "rev-vdW-DF2 single point on a slab, with a search for lower electronic states, 3 runs (90 to 94 atoms): 59 to 475 s each on 16 vCPUs (AMD EPYC, Intel Xeon).", "r²SCAN+rVV10 single point on a slab, with a search for lower electronic states, 2 runs (90 to 94 atoms): 120 to 132 s each on 16 vCPUs (AMD EPYC).", "optB88-vdW single point on a slab, with a search for lower electronic states, 2 runs (90 to 94 atoms): 40 to 154 s each on 16 vCPUs (AMD EPYC, Intel Xeon).", "RPBE single point on a slab, with a search for lower electronic states, 2 runs (90 to 94 atoms): 38 to 83 s each on 16 vCPUs (AMD EPYC).", "rev-vdW-DF2 force constants of an adsorbate by finite differences in the DFT code (94 atoms): 745 s on 16 vCPUs (AMD EPYC)."]}